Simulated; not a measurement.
{"capacitor": "A film of wurtzite GaN (0001), 8 cation planes thick, at the polar bulk's lattice, between V-ended VN(111) electrodes", "model": "It's a periodic stack at 0 K, which starts as one domain with abrupt, coherent interfaces, though the search may move their outermost anions. One slab of the electrode joins the film's top to the next image's bottom, which shorts the capacitor. The cell's area is 61.4 Å², each plane has 7 of the film's cations, and the electrodes are strained onto it. Unless a change is named, the film starts stoichiometric, in whole bilayers. Polarisation is counted from the flat, layered form's, so it points to the metal-polar face.", "method": "Plane-wave PAW DFT in VASP 6.6.1 at 520 eV, with 4 irreducible k-points, Gaussian smearing of 0.15 eV and no spin. For each face the learned potential PET-MAD proposed structures, from a basin-hopping search of the registry and the outermost atoms' places, at one orientation of the electrode. Where it found several low ones, they were ranked by three DFT steps each, in a film of 6 cation planes whose middle was held as in the bulk. The whole stack's atoms and its third cell vector were then relaxed in r²SCAN+rVV10, with PET-MAD proposing the steps. Every other method is a single point on that structure. A barrier is the distance from the Fermi level to the film's band edge, extrapolated to its outermost cations along the straight line of the electrostatic potential at its middle's atoms, whose slope is the field. In a polar (001) fluorite that line is fitted with a tail from each face, which falls to 31% a plane, so its field is the one that the middle would have without the faces' distortions. r²SCAN+rVV10's edges are those of a crystal that repeats the film's middle, on a Γ-centred mesh and without spin–orbit coupling. Each other method's edges are those, moved by its difference from r²SCAN+rVV10 in the bulk. r²SCAN+rVV10, PBEsol, LDA and RPBE, whose gaps are too small, are each self-consistent in the whole stack. The values with HSE06's edges keep r²SCAN+rVV10's potential and Fermi level in the stack. The polarisation is the Berry phase of the crystal that repeats the middle, and the displacement field adds the electrons' response to the film's field, by PBEsol's optical permittivity. A layer's offset is null where it lacks a fifth or more of the bulk's anions. A contact is a pair within 1.2 times the sum of its covalent radii, and isn't a bond where anions lie between two metals.", "known_errors": "These ideal interfaces miss our marks against measured ones, which are rough, oxidised and full of defects. Our 52 barriers with HSE06's edges are a mean of 0.6 eV (28%) off, counting three that we couldn't calculate as wholly wrong, and their changes between electrodes 0.47 eV (94%), with 71% of signs right. In GaN the Fermi level always came out too near the valence band, by up to 1.2 eV. In our own tests, HSE06 in the whole stack differed from its edges alone by a mean of 0.15 eV, and by up to 0.7 (25%). An electrode twice as thick moved two stacks' barriers by up to 0.07 eV (3%), and Quantum ESPRESSO matched VASP's PBEsol barriers to a mean of 0.01 eV (under 1%). The barriers' changes on switching also miss our mark. Eight are a mean of 0.7 eV (130%) from measured ones, which is worse than guessing no change. SrRuO₃'s screening length on BaTiO₃ is 2.1 and 3.4 times two measured ones. An electrode twice as thick moved two stacks' changes by 0.05 eV (14 and 10%). Faces of nearly the same energy can have very different barriers, and the search can miss a lower one. Between HfO₂, Hf₀.₅Zr₀.₅O₂ and ZrO₂ on one electrode, beyond the usual shift between those films, 30% of the barriers differed by over 0.25 eV (14% of their mean), and the worst by 2.5 eV, which can reverse the change on switching. So such a difference may come from the face that was found, and not from the film or electrode.", "numerical_checks": "The relaxation took 22 DFT points, and left a largest force of 0.027 eV/Å. A single point with spin, repeated with a tighter tolerance as it hadn't settled, ended with moments of up to 1.17 µB, on V, and an energy 0.689 eV a cell lower. A finer k-mesh moves PBEsol's barriers by up to 0.001 eV (0.1% of its gap), and the voltage across the film from 1.994 to 1.994 V (by 0%). Spin moves r²SCAN+rVV10's barriers by up to 0.022 eV (0.9% of its gap), and the voltage across the film from 2.224 to 2.192 V (by 1%).", "doubts": ["Some of these results are doubtful; see the notes after them."], "the_film's_bulk": {"lattice": "stress-free", "atoms_in_its_cell": 4, "that_cell's_r²SCAN+rVV10_edges_A": [3.181, 3.181, 5.181], "angles_deg": [90.0, 90.0, 120.0], "gaps_eV": {"r²SCAN+rVV10": 2.32, "PBEsol": 1.91, "LDA": 1.96, "RPBE": 2.01, "TASK": 3.0, "HSE06": 3.25}, "the_polar_phase's_r²SCAN+rVV10_polarisation_across_the_film_uC_per_cm2": 133.9, "its_PBEsol_optical_permittivity": 5.9}, "the_electrodes": {"crystal": "rock-salt VN", "face": "V-ended VN(111)", "r²SCAN+rVV10_bulk_a_b_c_A": [4.097, 4.097, 4.097], "principal_strains_to_fit_the_film_percent": [-3.2, -3.2], "atomic_planes": 9, "atoms_in_its_first_plane": {"V": 9}}, "on_switching": {"about": "The downward state is the upward one inverted. Each polarity has its own lowest interfaces, so these include any change in their bonding or registry, which a real electrode may not follow. The effective screening length is ε₀ times the barrier's change over the displacement field's, and is negative where that bonding outweighs the imperfect screening.", "either_electrode": {"electron_barrier_with_the_polarisation_pointing_away_less_towards_it_eV": {"r²SCAN+rVV10": -2.22, "PBEsol": -1.99, "LDA": -2.01, "RPBE": -2.05, "the_methods_agree_in_sign": "yes", "PBEsol_on_a_finer_k-mesh": -1.99, "r²SCAN+rVV10_with_spin": -2.19}, "r²SCAN+rVV10_effective_screening_length_A": -0.068}}, "polarised_upwards": {"outcome": "It stays polar, with 104% of the bulk's polarisation across its middle.", "between_the_outermost_cation_planes_A": 18.2, "barriers_at_the_bottom_and_top_eV": {"HSE06's edges on r²SCAN+rVV10's line-up": {"for_electrons": [-0.37, 1.85], "for_holes": [3.58, 1.36]}, "r²SCAN+rVV10": {"for_electrons": [-0.74, 1.48], "for_holes": [3.02, 0.79]}, "PBEsol": {"for_electrons": [-0.81, 1.19], "for_holes": [2.67, 0.68]}, "LDA": {"for_electrons": [-0.76, 1.25], "for_holes": [2.68, 0.67]}, "RPBE": {"for_electrons": [-0.78, 1.26], "for_holes": [2.75, 0.71]}, "PBEsol_on_a_finer_k-mesh": {"for_electrons": [-0.8, 1.19], "for_holes": [2.67, 0.68]}, "r²SCAN+rVV10_with_spin": {"for_electrons": [-0.73, 1.46], "for_holes": [3.01, 0.81]}}, "upward_field_in_the_film_MV_per_cm": {"r²SCAN+rVV10": 12.2, "PBEsol": 11.0, "LDA": 11.0, "RPBE": 11.2}, "r²SCAN+rVV10_in_the_middle": {"upward_polarisation_of_its_structure_at_no_field_uC_per_cm2": 139.0, "upward_displacement_field_uC_per_cm2": 145.4, "strain_across_the_film_percent": 0.1}, "r²SCAN+rVV10_cation_planes_from_the_bottom": {"height_A": [0.0, 2.57, 5.17, 7.76, 10.36, 12.95, 15.56, 18.2], "cations'_offset_above_their_layer's_anions_A": [1.03, 0.67, 0.67, 0.67, 0.66, 0.67, 0.68, 0.14], "that_offset_in_the_bulk_A": [0.64, 0.64, 0.64, 0.64, 0.64, 0.64, 0.64, 0.64], "states_at_the_Fermi_level_per_eV_and_cation": [0.06, 0.0083, 0.0018, 0.00057, 0.00052, 0.0028, 0.016, 0.071], "cations'_mean_Bader_charge_e": [1.15, 1.6, 1.62, 1.62, 1.62, 1.62, 1.47, 0.82]}, "r²SCAN+rVV10_interfaces": {"bottom": {"outermost_cations_to_the_electrode's_first_plane_A": 2.32, "that_plane's_buckling_A": 0.18, "outermost_non-metals'_heights_beyond_those_cations_A": {"N": [0.84, 1.02, 1.03, 1.03, 1.04, 1.05, 1.16]}, "contacts_from_the_film_to_the_electrode": [{"pair": "N–V", "per_nm2": 34.2, "shortest_and_mean_A": [1.94, 2.08]}, {"pair": "Ga–V", "per_nm2": 27.7, "shortest_and_mean_A": [2.44, 2.77]}], "this_face_has_reacted": "The electrode took 6 of the film's N in each cell, against 7 of its cations in a plane.", "Bader_charge_of_the_electrode's_nearer_half_e_per_nm2": 9.26, "outermost_non-metals'_mean_Bader_charges_e": {"N": -1.57}, "search": "PET-MAD relaxed 192 structures, and DFT tried 3. In J/m² over the chosen one they had 0.00, 0.00, 0.23 in r²SCAN+rVV10, roughly, and 0.00, 0.18, 0.31 on PET-MAD."}, "top": {"outermost_cations_to_the_electrode's_first_plane_A": 2.59, "that_plane's_buckling_A": 0.38, "outermost_non-metals'_heights_beyond_those_cations_A": {"N": [-0.85, -0.76, -0.75, -0.74, -0.72, 1.35, 1.48]}, "contacts_from_the_film_to_the_electrode": [{"pair": "N–V", "per_nm2": 9.8, "shortest_and_mean_A": [1.89, 1.94]}, {"pair": "Ga–V", "per_nm2": 21.2, "shortest_and_mean_A": [2.51, 2.92]}], "the_film_is_reconstructed_here": "Its last bilayer has flipped over, with N outside its cations.", "this_face_has_reacted": "The electrode took 2 of the film's N in each cell, against 7 of its cations in a plane.", "Bader_charge_of_the_electrode's_nearer_half_e_per_nm2": 5.17, "outermost_non-metals'_mean_Bader_charges_e": {"N": -1.54}, "search": "PET-MAD relaxed 192 structures, and DFT tried 4. In J/m² over the chosen one they had 0.16, 0.02, 0.13, 0.00 in r²SCAN+rVV10, roughly, and -0.04, -0.00, -0.00, 0.00 on PET-MAD."}}, "r²SCAN+rVV10_structure": {"formula": "N92Ga56V45", "cell_A": [[-1.591, 8.265, 0.0], [-7.953, 2.755, 0.0], [0.664, -2.818, 32.855]], "only_these_atoms_are_printed": "those from 0.7 Å inside the outermost cations' planes to 3.7 Å outside", "atoms_x_y_z_A": "N -8.02 10.28 -3.61; N -4.32 3.88 -3.60; N -2.73 8.44 -3.60; N -2.18 5.68 -3.59; N -6.95 4.76 -3.58; N -5.38 9.32 -3.58; N -1.68 2.90 -3.53; N -4.89 6.60 -3.49; N -7.52 7.50 -3.37; V -7.49 3.23 -2.39; V -4.82 2.33 -2.39; V -2.70 4.17 -2.39; V -2.21 1.38 -2.34; V -3.23 6.91 -2.33; V -8.56 8.80 -2.32; V -5.38 5.03 -2.30; V -8.08 5.90 -2.26; V -5.94 7.85 -2.20; N -2.12 5.72 -1.16; N -4.24 3.88 -1.05; N -2.79 8.43 -1.04; N -7.01 4.60 -1.03; N -7.98 10.27 -1.03; N -5.37 9.44 -1.02; N -4.77 6.53 -0.84; Ga -7.89 7.86 -0.17; Ga -1.41 2.99 -0.13; Ga -3.47 5.31 0.03; Ga -4.39 8.22 0.04; Ga -4.78 2.43 0.06; Ga -7.63 3.01 0.06; Ga -6.42 6.00 0.10; Ga -1.19 0.61 17.70; Ga -4.56 6.37 17.83; Ga -9.02 8.53 18.21; Ga -2.90 3.56 18.31; Ga -7.80 6.04 18.44; Ga -5.86 9.28 18.45; Ga -5.85 3.72 18.49; N -2.54 8.40 19.56; N -4.65 6.49 19.69; V -0.90 4.45 20.61; V -1.52 7.18 20.70; V -4.07 8.02 20.72; V -3.65 5.33 20.80; V -6.19 6.25 20.80; V -0.42 1.55 20.80; V -6.77 8.97 20.85; V -3.10 2.61 20.89; V -5.75 3.49 20.99; N -1.45 2.91 21.76; N -7.88 10.17 21.84; N -7.34 7.43 21.87; N -2.05 5.63 21.87; N -5.18 9.28 21.89"}}, "notes_on_the_results": {"doubts": ["In this stack, the bottom face reacted in the search and isn't abrupt, as the electrode took 6 of the film's N in each cell, against 7 of its cations in a plane.", "In this stack, the top face reacted in the search and isn't abrupt, as the electrode took 2 of the film's N in each cell, against 7 of its cations in a plane.", "In this stack, in r²SCAN+rVV10 a band edge at a face is past the Fermi level, so carriers have spilled into the film. "]}, "run_times": ["r²SCAN+rVV10 relaxation of the film's bulk crystal in VASP (4 atoms): 376 s on 32 vCPUs (AMD EPYC).", "r²SCAN+rVV10, PBEsol, LDA, RPBE, TASK band edges of the film's bulk crystal in VASP (4 atoms): 32 s on 32 vCPUs (AMD EPYC).", "HSE06 band edges of the film's bulk crystal in VASP (4 atoms): 191 s on 32 vCPUs (AMD EPYC).", "r²SCAN+rVV10 Berry phases and PBEsol optical permittivity of the film's bulk crystal in VASP (4 atoms): 230 s on 32 vCPUs (AMD EPYC).", "r²SCAN+rVV10 relaxation of an electrode's bulk crystal in VASP (8 atoms): 736 s on 16 vCPUs (AMD EPYC).", "search for an interface's structure with the learned potential PET-MAD, 2 runs (137 atoms): 395 to 560 s each on 32 vCPUs (AMD EPYC, Intel Xeon).", "first relaxation of a capacitor with the learned potential PET-MAD, 7 runs (165 to 193 atoms): 17 to 25 s each on 8 vCPUs (AMD EPYC).", "r²SCAN+rVV10 relaxation of a capacitor in VASP, with steps from PET-MAD, 9 runs (165 to 193 atoms): 5,997 to 15,728 s each on 32 vCPUs (AMD EPYC, Intel Xeon).", "r²SCAN+rVV10 single point of a capacitor in VASP, with Bader charges by critic2 (193 atoms): 3,329 s on 32 vCPUs (AMD EPYC).", "PBEsol, LDA, RPBE single points of a capacitor in VASP (193 atoms): 4,701 s on 32 vCPUs (AMD EPYC).", "PBEsol single point of a capacitor in VASP (193 atoms): 2,931 s on 32 vCPUs (AMD EPYC).", "r²SCAN+rVV10 single point of a capacitor with spin in VASP (193 atoms): 6,000 s on 32 vCPUs (AMD EPYC).", "tighter r²SCAN+rVV10 single point of a capacitor with spin in VASP (193 atoms): 20,943 s on 32 vCPUs (AMD EPYC).", "single points of a capacitor in VASP, with no result: 5,900 s on 32 vCPUs (AMD EPYC).", "r²SCAN+rVV10 band edges and Berry phase of a crystal that repeats the film's middle in VASP (4 atoms): 94 s on 32 vCPUs (Intel Xeon)."]}